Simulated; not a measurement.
{"formula": "Zn0.625Mg0.375Al2O4", "space_group": "Fd-3m", "property": "random alloy", "of": {"alloy": "Zn1-xMgxAl2O4", "x": 0.375}, "method": {"name": "r²SCAN on a special quasirandom cell of 112 atoms, at 0 K and without the entropy of mixing; the gap is HSE06's without spin–orbit coupling, self-consistent on one k-point, plus what a dense mesh adds in the end members, and with degenerate band edges averaged", "program": "The DFT code, and icet 4.0 for the arrangement", "known_error": "In our tests on 19 crystals other than halides to which it gave over 6 eV, HSE06 missed the measured gap, mostly an edge of absorption, by 0.65 eV on average, and was usually too narrow; in 15 alloys, mostly of tetrahedral semiconductors, its bowing was 0.2 eV off on average."}, "notes": ["In our tests two codes' mixing energies differed by up to 1.3 meV per atom, which here would be 0.04 eV in the interaction parameter.", "The distances are means over each shared site's 4 nearest atoms.", "The formation energy is relative to hcp Mg, hcp Zn, fcc Al and O₂ molecules.", "Our list of phases has no other structure of this formula, so none was compared."], "caution": "Some of these results are doubtful; see the notes after them.", "structure": {"origin_choice": 2, "cell": {"a": 8.081}, "sites": [[{"Zn": 0.625, "Mg": 0.375}, "8a", 0.125, 0.125, 0.125], ["Al", "16d", 0.5, 0.5, 0.5], ["O", "32e", 0.2639, 0.2639, 0.2639]], "relaxed_in": "r²SCAN", "starting_structure": "one between the relaxed ZnAl2O4 and MgAl2O4, both begun in the structure of ZnAl2O4, which is a measured one from the Crystallography Open Database"}, "values": {"band_gap_eV": 6.34, "band_gap_with_spin_orbit_eV": 6.33, "gap_type": null, "valence_top_at": "Γ", "conduction_bottom_at": "Γ", "bowing_at_this_x_eV": 0.45, "end_members_gaps_in_this_structure_eV": {"ZnAl2O4": 5.99, "MgAl2O4": 7.18}, "mixing_energy_meV_per_atom": -0.7, "interaction_parameter_eV_per_shared_site": -0.022, "formation_energy_eV_per_atom": -3.031, "density_g_per_cm3": 4.23, "volume_Å3_per_atom": 9.42, "volume_above_vegards_law_percent": 0.0, "mean_nearest_neighbour_distances_Å": {"Zn–O": 1.95, "Mg–O": 1.94}}, "ground_state": {"method": "r²SCAN", "program": "dft", "energy_above_hull_meV_per_atom": 0}, "notes_on_the_results": {"notes": ["The direct and indirect gaps are too close to tell which is the smaller.", "The structure is the supercell's average, in ZnAl2O4's symmetry, and the atoms lie up to 0.01 Å from its sites. A learned potential took the relaxation's first steps, and DFT finished it."]}, "run_times": {"this_property": ["r²SCAN single point, 6 runs (14 atoms): from 4 s (4×4×4 k-mesh, spin-polarised) to 17 s (4×4×4 k-mesh) on 4 vCPUs, summing to 48 s.", "r²SCAN relaxation, 2 runs (14 atoms, 4×4×4 k-mesh, 5 steps): 6 to 11 s each on 4 vCPUs.", "r²SCAN relaxation (112 atoms, 2×2×2 k-mesh, 3 steps): 46 s on 16 vCPUs (AMD EPYC).", "r²SCAN single point with band energies, 6 runs (14 atoms): from 4 s (4×4×4 k-mesh, bands at 32 k-points) to 15 s (2×2×2 k-mesh, bands at 2 k-points) on 4 vCPUs, summing to 44 s.", "r²SCAN single point with band energies (112 atoms, 1 k-point, bands at 13 k-points): 51 s on 16 vCPUs (AMD EPYC).", "The learned potential PET-MAD, first guess at the structure, which DFT may not use (14 atoms): 21 s on 4 vCPUs (AMD EPYC).", "The learned potential PET-MAD, relaxations of the shaken end members, with the choice of their supercell (112 atoms): 92 s on 4 vCPUs (AMD EPYC).", "HSE06 single point with band energies, 4 runs (14 atoms, bands at 2 k-points): from 10 s to 19 s (both of those: 4×4×4 k-mesh) on 16 vCPUs (AMD EPYC), summing to 55 s.", "icet and the learned potential PET-MAD, search for a special quasirandom structure, and its relaxation to start DFT from (112 atoms): 56 s on 4 vCPUs (AMD EPYC).", "r²SCAN+SOC single point with band energies, 2 runs (14 atoms, 2×2×2 k-mesh, bands at 2 k-points): 8 to 29 s each on 4 vCPUs (AMD EPYC).", "HSE06 single point with unfolded bands (112 atoms, 1 k-point, bands at 2 k-points): 5.6 min on 16 vCPUs (AMD EPYC).", "Together these used 2.5 vCPU-hours.", "Its runs, timed or not, include those on its pure end members."]}}